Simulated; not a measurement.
{"material": "amorphous Si₄₉H₃₅C₁₆ at 2.023 g/cm³", "family": "covalent amorphous films", "design": {"base": "Si", "second": "C", "second_percent": 16, "third": "H", "third_percent": 35, "fourth": null, "fourth_percent": 0, "packing": 92}, "nominal_atomic_percent": {"C": 16.0, "H": 35.0, "Si": 49.0}, "method": "One cell of this glass, which learned potentials quenched from the melt and DFT then relaxed. One cell's values scatter about the glass's. Springs hindered gas molecules from forming while it was hot, and where there is Si they also hinder any O from bonding to C or H. The density is an input. So fast a quench leaves far more dangling bonds than a real film has, and the composition may really crystallise or unmix. VASP then calculated the cells in r²SCAN+rVV10 at one k-point, without spin. A cell counts as relaxed if no force is over 0.15 eV/Å. A learned potential proposes how the ions follow a strain or a field, and directions in which it slides are pinned. That can leave one cell's modulus a fifth too high. The moduli are Voigt's averages, an upper bound. Neighbours are counted within 0.4 Å of the sum of their covalent radii but not across four-membered rings, and their means are over the atoms other than hydrogen. The mean bond length averages each kind of bond's median, and leaves out bonds to hydrogen. The formation energy is from the elements' crystals and molecules, whose runs had their own cutoff and k-meshes, with no correction. The electrons' responses are plain r²SCAN's. The spectrum is of independent electrons on a finer mesh, with the empty bands raised by HSE06's shift. The index is at 633 nm, from ε∞ in a finite field, with that spectrum's dispersion. A defect's absorption can pull a cell's index below √ε∞.", "check_against_measurements": {"summary": "Against measurements on deposited films, at their measured densities, this method's mean error, and its root-mean-square error in a change, were: Young's modulus 15% high and 31% (9 cases, and 4 with no value); index 31% high and 76% (10 cases, and 7 with no value); dielectric constant κ 4% low and 23% (13 cases, and 1 with no value). Over amorphous materials of all sorts, they were 1% high and 2% for 50 bond lengths, and 1% high and 13% for 53 coordination numbers. The index did no better than predicting no change. No formation energy or thermal conductivity was compared.", "properties": {"Young's modulus": {"bar": "missed, with an error in a change of 31%, against a bar of 22% and 143% for predicting no change", "least_change_taken_as_resolved": "37%"}, "dielectric constant κ": {"bar": "missed, with an error in a change of 23%, against a bar of 15% and 40% for predicting no change", "least_change_taken_as_resolved": "27%"}, "mean bond length": {"bar": "missed, with an error in a change of 2.7% among films, against a bar of 2% and 22% for predicting no change", "least_change_taken_as_resolved": "4%"}, "mean coordination number": {"bar": "missed, with an error in a change of 13% (15% among films), against a bar of 10% and 69% for predicting no change", "least_change_taken_as_resolved": "17%"}}, "failed": {"refractive index": "an error in a change of 76%, against a bar of 3.5% and 18% for predicting no change"}}, "caution": "Some of these results are doubtful; see the notes after them.", "atoms_in_the_cell": {"C": 21, "H": 46, "Si": 64}, "density_g_per_cm3": 2.023, "youngs_modulus_gpa": 81.667, "mean_coordination": 3.953, "mean_bond_length_angstrom": 2.211, "formation_energy_ev_per_atom": 0.117, "pressure_gpa": 2.88, "bulk_modulus_gpa": 59.533, "shear_modulus_gpa": 32.118, "failures": [], "structure_from_the_learned_potential": {"cubic_cell_side_angstrom": 11.983, "positions_angstrom": {"C": [[4.554, 9.807, 2.947], [10.403, 8.3, 4.891], [5.36, 1.069, 5.328], [6.498, 9.902, 6.456], [4.946, 3.962, 0.116], [7.301, 6.689, 3.903], [3.16, 3.763, 3.607], [9.055, 0.235, 6.18], [2.096, 2.527, 11.347], [0.968, 0.792, 4.081], [2.316, 4.666, 1.294], [6.542, 11.927, 2.276], [4.379, 0.943, 4.141], [9.115, 11.602, 4.795], [3.476, 0.44, 1.596], [5.55, 8.995, 3.33], [0.6, 9.792, 2.747], [4.806, 6.215, 2.166], [4.144, 1.821, 1.368], [6.015, 3.542, 3.004], [2.693, 10.732, 5.287]], "H": [[3.574, 10.445, 5.858], [5.034, 4.594, 11.222], [6.168, 4.103, 3.929], [7.795, 7.462, 4.49], [6.518, 9.446, 3.55], [10.979, 10.363, 6.619], [7.309, 9.239, 6.156], [7.876, 9.413, 1.11], [8.66, 3.794, 4.056], [0.715, 9.82, 3.823], [2.326, 6.41, 3.287], [5.442, 0.15, 5.91], [11.001, 8.003, 5.746], [0.284, 0.235, 4.729], [6.373, 1.318, 4.998], [10.908, 9.09, 4.355], [3.59, 9.348, 2.728], [10.074, 11.118, 4.612], [9.91, 0.882, 6.38], [8.792, 2.975, 7.098], [6.926, 10.848, 6.771], [6.69, 0.019, 1.198], [7.825, 6.617, 2.946], [2.679, 10.109, 4.4], [9.427, 8.875, 2.826], [10.267, 2.16, 4.703], [4.579, 6.87, 1.316], [8.976, 0.367, 4.015], [9.049, 11.453, 6.957], [7.166, 11.1, 2.604], [0.408, 8.771, 2.423], [9.438, 8.661, 5.242], [0.637, 1.829, 4.126], [1.65, 8.064, 4.379], [6.951, 0.851, 2.716], [11.755, 10.44, 2.47], [6.91, 2.939, 2.863], [5.867, 10.071, 5.585], [1.51, 10.161, 2.28], [7.452, 5.747, 4.427], [8.339, 10.847, 4.658], [10.259, 7.44, 4.241], [1.805, 10.478, 5.866], [2.601, 0.605, 2.234], [8.157, 0.84, 6.312], [0.819, 0.43, 3.066]], "Si": [[2.475, 1.668, 6.902], [3.841, 8.457, 10.244], [5.1, 1.452, 9.981], [5.513, 7.148, 3.604], [2.859, 1.12, 10.414], [11.687, 4.665, 3.469], [8.256, 6.843, 7.212], [11.021, 3.643, 0.308], [9.491, 8.395, 8.657], [4.636, 10.276, 11.354], [5.046, 5.225, 8.793], [5.456, 9.119, 7.811], [11.369, 9.594, 7.826], [2.7, 4.991, 8.698], [5.61, 2.218, 0.131], [2.647, 0.558, 4.885], [1.418, 8.456, 7.465], [8.112, 3.231, 8.393], [6.949, 10.098, 11.329], [7.649, 5.204, 0.291], [1.932, 7.239, 5.569], [4.753, 11.665, 2.761], [11.013, 0.625, 0.472], [10.926, 1.14, 10.135], [11.322, 5.695, 1.373], [1.27, 6.772, 9.006], [1.499, 4.014, 10.421], [2.176, 11.974, 8.518], [6.59, 6.067, 10.343], [4.668, 2.39, 6.491], [6.217, 8.326, 9.941], [0.157, 11.201, 9.343], [4.451, 2.519, 3.091], [10.228, 5.536, 6.716], [1.774, 3.937, 6.793], [3.603, 4.174, 5.377], [3.218, 5.412, 2.664], [9.946, 6.7, 10.184], [9.454, 6.707, 0.485], [9.617, 2.189, 1.518], [7.92, 2.807, 0.107], [9.272, 8.876, 1.363], [0.937, 10.022, 11.339], [2.843, 11.488, 0.068], [8.7, 1.805, 10.098], [1.533, 3.527, 2.591], [0.315, 5.445, 5.605], [4.225, 6.467, 5.454], [11.26, 5.477, 8.787], [10.682, 10.274, 0.107], [1.786, 7.753, 11.075], [5.812, 4.779, 1.577], [0.818, 2.153, 0.73], [5.724, 6.815, 7.195], [3.306, 3.299, 0.508], [5.605, 11.215, 9.371], [11.33, 3.446, 9.958], [8.349, 5.451, 9.032], [7.797, 11.743, 9.707], [1.32, 5.686, 0.147], [5.793, 3.041, 8.383], [9.168, 10.043, 10.26], [3.199, 9.733, 8.342], [9.934, 3.148, 3.658]]}}, "structure_relaxed_by_dft": {"cubic_cell_side_angstrom": 11.983, "positions_angstrom": {"C": [[4.504, 9.821, 2.973], [10.425, 8.301, 4.972], [5.319, 1.07, 5.346], [6.447, 9.91, 6.393], [4.958, 3.967, 0.129], [7.328, 6.761, 3.859], [3.165, 3.782, 3.589], [9.037, 0.176, 6.15], [2.113, 2.537, 11.346], [0.908, 0.813, 4.076], [2.316, 4.686, 1.284], [6.532, 11.924, 2.315], [4.341, 0.953, 4.148], [9.125, 11.568, 4.751], [3.485, 0.436, 1.586], [5.51, 9.0, 3.321], [0.712, 9.867, 2.77], [4.816, 6.222, 2.171], [4.164, 1.821, 1.366], [6.034, 3.539, 3.024], [2.683, 10.767, 5.339]], "H": [[3.559, 10.568, 5.963], [5.006, 4.611, 11.238], [6.19, 4.101, 3.954], [7.808, 7.546, 4.448], [6.488, 9.455, 3.507], [10.963, 10.427, 6.636], [7.277, 9.24, 6.143], [8.124, 9.398, 1.718], [8.639, 3.887, 3.916], [0.803, 9.881, 3.851], [2.329, 6.418, 3.303], [5.392, 0.142, 5.921], [10.727, 8.017, 5.974], [0.247, 0.243, 4.747], [6.337, 1.31, 5.011], [11.204, 8.903, 4.513], [3.526, 9.367, 2.782], [10.085, 11.073, 4.581], [9.896, 0.816, 6.379], [8.697, 2.834, 7.059], [6.866, 10.875, 6.669], [6.691, 11.902, 1.233], [7.814, 6.748, 2.873], [2.74, 10.09, 4.492], [10.095, 8.55, 2.751], [10.135, 2.203, 4.713], [4.615, 6.875, 1.306], [9.013, 0.353, 3.982], [9.006, 11.376, 6.914], [7.159, 11.136, 2.733], [0.615, 8.839, 2.417], [9.501, 8.876, 5.02], [0.57, 1.851, 4.146], [1.731, 8.104, 4.341], [6.924, 0.89, 2.688], [11.812, 10.443, 2.491], [6.932, 2.937, 2.868], [5.827, 10.02, 5.5], [1.593, 10.33, 2.327], [7.545, 5.809, 4.346], [8.337, 10.825, 4.589], [10.261, 7.394, 4.39], [1.783, 10.511, 5.907], [2.594, 0.589, 2.212], [8.138, 0.788, 6.27], [0.731, 0.458, 3.061]], "Si": [[2.423, 1.712, 6.882], [3.813, 8.387, 10.186], [5.108, 1.478, 9.973], [5.513, 7.16, 3.614], [2.88, 1.13, 10.41], [11.691, 4.679, 3.455], [8.251, 6.837, 7.172], [11.009, 3.617, 0.291], [9.407, 8.407, 8.639], [4.67, 10.15, 11.362], [5.002, 5.224, 8.8], [5.407, 9.164, 7.777], [11.314, 9.618, 7.834], [2.667, 5.009, 8.662], [5.609, 2.214, 0.12], [2.6, 0.581, 4.868], [1.364, 8.477, 7.464], [8.098, 3.204, 8.361], [6.978, 9.968, 11.316], [7.647, 5.194, 0.276], [1.928, 7.278, 5.553], [4.734, 11.671, 2.781], [11.04, 0.632, 0.483], [10.918, 1.144, 10.143], [11.317, 5.669, 1.341], [1.187, 6.745, 8.954], [1.493, 4.011, 10.398], [2.156, 0.035, 8.51], [6.532, 6.032, 10.342], [4.632, 2.411, 6.496], [6.163, 8.276, 9.859], [0.158, 11.197, 9.351], [4.458, 2.53, 3.092], [10.11, 5.348, 6.633], [1.724, 3.984, 6.748], [3.578, 4.192, 5.372], [3.219, 5.43, 2.648], [9.878, 6.667, 10.114], [9.464, 6.689, 0.431], [9.611, 2.165, 1.503], [7.904, 2.77, 0.096], [9.467, 8.811, 1.451], [0.976, 10.013, 11.324], [2.904, 11.47, 0.041], [8.676, 1.779, 10.073], [1.529, 3.536, 2.576], [0.26, 5.531, 5.595], [4.214, 6.483, 5.475], [11.192, 5.441, 8.72], [10.741, 10.28, 0.132], [1.756, 7.726, 11.023], [5.826, 4.78, 1.596], [0.829, 2.169, 0.744], [5.74, 6.819, 7.212], [3.318, 3.305, 0.519], [5.617, 11.214, 9.452], [11.326, 3.45, 9.94], [8.275, 5.439, 8.998], [7.81, 11.687, 9.722], [1.314, 5.675, 0.112], [5.768, 3.047, 8.377], [9.172, 9.992, 10.356], [3.155, 9.754, 8.352], [9.911, 3.181, 3.624]]}}, "notes_on_the_results": {"known_limit": "A later test found that the cells of amorphous Si₄₉H₃₅C₁₆ at 2.023 g/cm³ (a packing of 92) have partly unmixed. On average, Si is 89% of the atoms in a cell's richer half and 23% in the other, where a random mix would give about 56% and 41%. The means over the cells may therefore depend on their size, and needn't be a uniform film's. "}, "run_times": ["melt and quenches on learned NEPs in LAMMPS, and an anneal on PET-MAD-S 1.6, 6 runs (131 to 132 atoms): 3,554 to 7,071 s each on 4 vCPUs (AMD EPYC, Intel Xeon).", "r²SCAN+rVV10 relaxation in VASP, 5 runs (131 to 132 atoms): 585 to 1,857 s each on 16 vCPUs (AMD EPYC, Intel Xeon).", "r²SCAN response to a field in VASP, 2 runs (131 atoms): 1,865 to 2,813 s each on 16 vCPUs (AMD EPYC).", "r²SCAN+rVV10 force constants in VASP, 2 runs (131 atoms): 750 to 1,275 s each on 16 vCPUs (AMD EPYC).", "r²SCAN+rVV10 elastic constants in VASP, 5 runs (131 to 132 atoms): 736 to 1,734 s each on 16 vCPUs (AMD EPYC, Intel Xeon).", "HSE06 levels in VASP, 3 runs (131 to 132 atoms): 124 to 569 s each on 16 vCPUs (AMD EPYC).", "r²SCAN optical spectrum in VASP, 3 runs (131 to 132 atoms): 428 to 763 s each on 16 vCPUs (AMD EPYC, Intel Xeon).", "r²SCAN response to a field in VASP, with no result: 87 s on 16 vCPUs (Intel Xeon)."]}